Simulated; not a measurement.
{"fragment": "Al(CH3CH(CH2)CH3)2(hfac)", "formula": "AlC13H19O2F6", "abbreviations": {"CH3CH(CH2)CH3": "isobutyl, C4H9", "hfac": "hexafluoroacetylacetonate, C5HO2F6"}, "face": "θ-CuAl₂(101)", "about": "Part of a network of reactions for the thermal atomic layer deposition of CuAl2 on itself. The slab was cut from the crystal at rev-vdW-DF2's lattice (a = 6.044, c = 4.870 Å), and is 6.3 Å thick, with its lowest 42% of atoms held and Al and Cu outermost. In rev-vdW-DF2 its surface energy is 20% above that of the lowest face that was tried, (001), at chemical potentials midway between those of the film's equilibria with its two neighbouring solids. In rev-vdW-DF2's tests of this slab with Cl, CO and an adatom, a finer k-mesh than the energies' moved an energy of adsorption by up to 0.03 eV (2.5%), a wider cell (where the site was the same) by 0.01 eV (1.1%), and more held layers by 0.11 eV (10.4%), where the percentages are of those energies' mean size. By rev-vdW-DF2's static energies this ending would take up more Al even at the film's Al-poor limit, so a lone fragment here binds to a face that would probably be partly covered. The film is taken to be this form of the crystal, though it may grow in another, or be amorphous.", "method": "Plane-wave PAW DFT. rev-vdW-DF2 made the structures and vibrations, from starts that learned potentials proposed, and r²SCAN+rVV10, optB88-vdW and RPBE are single points on those structures. optB88-vdW is close kin to rev-vdW-DF2, so their agreement shows little, and RPBE has no dispersion, so it binds large fragments too weakly. A star marks what is adsorbed. Each fragment is alone in its cell on a clean face, where a film that grows is crowded and rough. Energies are electronic, with no zero-point energy unless they say so. The slab is Al64Cu32, with its lowest 40 atoms held, in a cell of 1.88 nm² by 27.5 Å, with a dipole correction. Its k-mesh is 2×2 shifted for structures and 2×2 shifted for energies, which are extrapolated from a Gaussian smearing of 0.2 eV. Each energy had a search for lower electronic states. rev-vdW-DF2's also tested for a magnet, and the other methods have spin only where it found one. Free molecules and solids were relaxed in rev-vdW-DF2 too, in cells and meshes of their own, and each method has one cutoff for them and the slab. Atoms count as bonded within 1.22 times the sum of their covalent radii plus 0.1 Å, and hollows of different stacking aren't told apart. Wavenumbers are with the slab held still, so by the reduced mass the stretch of a bond to one of its atoms is too low, by up to about half where that atom is much the lighter.", "search": "The learned potential PET-MAD relaxed 112 starts, which were made by docking it at random sites. It then tried 96 changes to the lowest. Another learned potential relaxed 144 more starts. DFT relaxed 4 of the proposed structures.", "known_errors": ["Against 9 binding energies of H, O and small molecules on Ru, Rh and Ir, derived from measurements, the mean absolute error was 0.33 eV (29% of the mean size) in rev-vdW-DF2, 0.49 (43%) in r²SCAN+rVV10, 0.33 (29%) in optB88-vdW and 0.29 (25%) in RPBE. In rev-vdW-DF2, all of them were too strong. RPBE's error is mostly that of NH₃ and two alkanes, which it binds too weakly or not at all. In rev-vdW-DF2, 7 differences between them of over 0.2 eV (0.61 on average) were 25% off, and 100% had the right sign. So rev-vdW-DF2 missed our pass mark (0.2 eV and 25%, with differences under 50% off and 85% right in sign). Trends between faces are barely tested. No measured case had a halogen, a precursor or a large ligand, or was on Mo or a compound.", "In all 26 whole reactions that were checked against tabulated enthalpies (of metal halides, carbonyls and RuO₄), all four methods put the way from the gaseous precursor to the film too far uphill, by a mean 1.6 to 1.9 eV a molecule (47% to 57% of the mean size). Their spread doesn't show this error, and how it's shared among the steps is unknown.", "A random 75 early fragments were searched again, about three times as hard and from another seed. In rev-vdW-DF2 that found a state over 0.1 eV lower (3% of a mean formation energy) in 6 of them, by at most 0.8 eV. The larger ones among them had had about 50 to 65 starts on PET-MAD, where later ones have 112."], "first_starts_that_became_something_else_on_PET-MAD": {"Al(CF2C(O)CHC(CF3)O)(CH3CH(CH2)CH3)2* + F*": 13, "Al(CH3CH(CH2)CH3)(hfac)* + CH3CH(CH2)CH3*": 6, "Al(CF3C(O)CHC(CF)O)(CH3CH(CH2)CH3)2* + 2 F*": 4, "Al(CF2C(O)CHC(CF)O)(CH3CH(CH2)CH3)2* + 3 F*": 2, "others": 7}, "adsorption_energy_eV": {"reaction": "Al(CH3CH(CH2)CH3)2(hfac)(g) → Al(CH3CH(CH2)CH3)2(hfac)*", "rev-vdW-DF2": -1.89, "r²SCAN+rVV10": -2.12, "optB88-vdW": -2.16, "RPBE": 0.45, "range": "2.61 eV, 158% of their mean size (0.27 eV without RPBE)", "signs": "differ, but only by RPBE's"}, "formation_energy_eV": {"reaction": "Al(solid) + 13 CH4(g) + 2 H2O(g) + 6 HF(g) → Al(CH3CH(CH2)CH3)2(hfac)* + 21.5 H2(g)", "rev-vdW-DF2": 11.15, "r²SCAN+rVV10": 12.25, "optB88-vdW": 10.32, "RPBE": 16.68, "range": "6.36 eV, 50% of their mean size (1.93 eV without RPBE)", "signs": "agree"}, "desorption": {"about": "Whole, by detailed balance with an ideal gas, assuming that every collision sticks with no barrier, on 15 sites a nm². It may react sooner. The adsorbate's atoms vibrate harmonically on a rigid slab, with imaginary modes and those under 50 cm⁻¹ raised to that, which understates the entropy of what is loosely bound.", "°C": [200, 300, 400], "rev-vdW-DF2_zero_point_change_on_adsorbing_eV": -0.04, "free_energy_of_adsorption_at_10_Pa_eV": {"rev-vdW-DF2": [-0.31, 0.03, 0.36], "r²SCAN+rVV10": [-0.53, -0.2, 0.13], "optB88-vdW": [-0.58, -0.25, 0.08]}, "log10_rate_constant_per_s": {"rev-vdW-DF2": [0.4, 3.8, 6.2], "r²SCAN+rVV10": [-2.1, 1.8, 4.5], "optB88-vdW": [-2.5, 1.4, 4.2], "range": [2.9, 2.4, 2.0]}, "unbound_at_this_structure_or_too_weakly_bound_for_a_rate_in": ["RPBE"]}, "in_rev-vdW-DF2": {"bonded": "O to 1 Al (×2); C to 1 Cu", "bonds_to_the_slab_Å": {"O28–Al(s)": [1.86], "C29–Cu(s)": [2.09], "O33–Al(s)": [1.93]}, "own_bonds_Å": {"Al1–C2": 1.98, "C2–C5": 1.55, "C5–C7": 1.53, "C5–C11": 1.53, "Al1–C15": 1.98, "C15–C18": 1.55, "C18–C20": 1.53, "C18–C24": 1.53, "Al1–O28": 1.9, "O28–C29": 1.47, "C29–C30": 1.46, "C30–C32": 1.35, "Al1–O33": 1.97, "C32–O33": 1.4, "C32–C34": 1.5, "C34–F35": 1.36, "C34–F36": 1.37, "C34–F37": 1.35, "C29–C38": 1.52, "C38–F39": 1.36, "C38–F40": 1.36, "C38–F41": 1.36}, "bader_charge_e": -1.64, "bader_charges_e": {"Al1": 2.35, "C2": -0.69, "C5": 0.08, "C7": 0.02, "C11": 0.01, "C15": -0.68, "C18": 0.09, "C20": 0.02, "C24": 0.03, "O28": -1.4, "C29": 0.25, "C30": -0.02, "C32": 0.42, "O33": -1.41, "C34": 1.72, "F35": -0.62, "F36": -0.65, "F37": -0.64, "C38": 1.7, "F39": -0.65, "F40": -0.63, "F41": -0.66}, "work_function_eV": {"clean": 4.58, "with_it": 4.71}, "d_band_centre_of_the_bonded_atoms_when_clean_eV": -3.3, "largest_move_of_a_slab_atom_Å": 0.81, "wavenumbers_cm-1": "26 31 39 46 50 53 59 66 75 79 82 93 101 108 118 124 148 160 174 190 207 225 231 235 243 265 268 271 280 309 331 340 350 360 373 398 404 408 413 447 459 486 501 543 565 573 607 615 618 633 655 673 685 731 756 792 795 816 863 891 896 917 925 928 935 942 978 993 999 1027 1035 1046 1057 1065 1089 1136 1142 1147 1152 1169 1172 1179 1198 1255 1288 1292 1299 1307 1312 1342 1347 1349 1367 1368 1396 1423 1432 1433 1439 1441 1447 1453 1457 1596 2852 2900 2901 2902 2909 2916 2925 2927 2929 2961 2966 2971 2984 2990 2992 2996 2999 3017 3083", "poses_and_their_eV_above_it_on_the_structures_mesh": [["O to 1 Al (×2); C to 1 Cu", 0.0], ["O to 1 Al (×2); C to 1 Cu", 0.08], ["C to 1 Cu; O to 1 Al", 0.26], ["O to 1 Al; C to 1 Cu", 0.38]], "structure_Å": "Al1 0.00 0.00 2.82; C2 -0.65 1.85 2.52; H3 -1.13 2.04 1.55; H4 0.24 2.52 2.53; C5 -1.63 2.28 3.64; H6 -1.17 2.07 4.61; C7 -1.91 3.79 3.59; H8 -2.59 4.10 4.41; H9 -0.98 4.37 3.67; H10 -2.40 4.07 2.64; C11 -2.94 1.48 3.57; H12 -3.64 1.78 4.36; H13 -3.44 1.64 2.60; H14 -2.76 0.39 3.67; C15 0.27 -0.50 4.71; H16 -0.72 -0.73 5.16; H17 0.83 -1.45 4.78; C18 0.98 0.55 5.60; H19 0.27 1.38 5.78; C20 2.22 1.17 4.94; H21 2.66 1.95 5.59; H22 1.98 1.65 3.97; H23 2.99 0.41 4.76; C24 1.35 -0.04 6.96; H25 1.79 0.71 7.63; H26 2.07 -0.86 6.84; H27 0.46 -0.46 7.46; O28 1.51 -0.50 1.78; C29 1.88 -1.93 1.78; C30 0.84 -2.82 2.29; H31 1.18 -3.78 2.69; C32 -0.50 -2.60 2.30; O33 -1.05 -1.38 1.89; C34 -1.46 -3.49 3.02; F35 -1.71 -3.05 4.29; F36 -2.69 -3.52 2.41; F37 -1.01 -4.76 3.12; C38 3.17 -2.08 2.56; F39 3.68 -3.34 2.47; F40 3.05 -1.83 3.90; F41 4.13 -1.21 2.11; Al(s) 1.95 0.09 0.08; Cu(s) 2.13 -2.54 -0.20; Al(s) -1.88 -1.32 0.15"}, "notes_on_the_results": {"doubts": ["It moves an atom of the slab by 0.81 Å, so it doesn't simply lie on the face as that was cut."]}, "run_times": ["a search for a fragment's poses with the learned potential PET-MAD (137 atoms): 1,952 s on 16 vCPUs (AMD EPYC).", "relaxations with a learned potential, and not DFT (137 atoms): 45 s on one shared H100.", "rev-vdW-DF2 relaxation of a slab, 5 runs (96 to 137 atoms): 142 to 418 s each on 16 vCPUs (AMD EPYC, Intel Xeon).", "rev-vdW-DF2 single point on a slab, with a search for lower electronic states, 3 runs (96 to 137 atoms): 43 to 527 s each on 16 vCPUs (AMD EPYC, Intel Xeon).", "r²SCAN+rVV10 single point on a slab, with a search for lower electronic states, 2 runs (96 to 137 atoms): 153 to 154 s each on 16 vCPUs (AMD EPYC).", "optB88-vdW single point on a slab, with a search for lower electronic states, 2 runs (96 to 137 atoms): 51 to 129 s each on 16 vCPUs (Intel Xeon).", "RPBE single point on a slab, with a search for lower electronic states, 2 runs (96 to 137 atoms): 25 to 59 s each on 16 vCPUs (AMD EPYC, Intel Xeon).", "rev-vdW-DF2 force constants of an adsorbate by finite differences in the DFT code, 7 runs (137 atoms): 871 to 3,027 s each on 16 vCPUs (AMD EPYC, Intel Xeon)."]}